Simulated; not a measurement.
{"formula": "MgSiP2", "space_group": "I-42d", "property": "lattice thermal conductivity", "of": {"temperature_K": 300}, "method": {"name": "the phonons' Boltzmann equation with three-phonon, four-phonon and isotope scattering, and wave-like tunnelling between branches, on forces from r²SCAN", "program": "The DFT code, phono3py 4.13 and FourPhonon 1.3, with our own scripts for the force constants", "known_error": "In our test of r²SCAN near 300 K on 44 crystals that are bonded in three dimensions, it lay typically 13% above single crystals' measured values and 50% above polycrystals', and one in ten was off by a factor of 2."}, "notes": ["The crystal is taken as perfectly ordered, and any mixing of its elements on one kind of site, as in a solid solution, would usually lower the conductivity, and greatly if their masses differ widely.", "The conductivity is a mean over directions, for the perfect lattice as it is at 0 K, whether or not that survives to this temperature.", "The force constants were fitted to the forces in 140 randomly displaced supercells, with Born charges found by perturbation theory with r²SCAN.", "The strongest bonds set the cubic forces' share, which says little of a loosely held atom.", "The carriers' medians are weighted by the heat that each mode carries, and that of the free path needn't be the product of the other two. These medians follow whichever modes still carry the heat, so more scattering can raise them.", "Branches are counted from the lowest at each wavevector.", "The phonons' mesh has 1,210 wavevectors, and a listed mode's share of the heat is that of all its equivalent wavevectors together. The modes nearest Γ also stand for the longer waves that the mesh misses, so their shares, and those of the lowest frequencies, depend on the mesh.", "Tunnelling between branches is in the conductivity, and is left out of the shares of the heat and of the medians. Tunnelling isn't calculated again for any figure in grains, with one isotope or without four-phonon scattering.", "The grains' walls are taken to scatter every phonon.", "Wavevectors q are in the reciprocal axes of the conventional cell.", "The remaining notes are on the crystal's structure and ground state.", "The gap in r²SCAN is typically 20 to 30% too narrow, by our tests."], "structure": {"cell": {"a": 5.721, "c": 10.195}, "sites": [["Mg", "4a", 0, 0, 0], ["Si", "4b", 0, 0, 0.5], ["P", "8d", 0.2927, 0.25, 0.125]], "relaxed_in": "r²SCAN", "starting_structure": "a calculated one from the Open Quantum Materials Database"}, "values": {"conductivity_W_per_m_K": 26, "conductivity_by_axis_W_per_m_K": {"a": 27, "b": 27, "c": 26}, "isotopically_pure_conductivity_W_per_m_K": 27, "conductivity_in_100_nm_grains_W_per_m_K": 11, "lattice_thermal_diffusivity_mm2_per_s": 16, "isochoric_heat_capacity_MJ_per_m3_K": 1.65, "heat_carriers": {"median_free_path_nm": 200, "median_speed_km_per_s": 4.0, "median_lifetime_ps": 38, "percent_of_heat_capacity_that_carries_half_the_heat": 0.96}, "frequency_below_which_heat_is_carried_cm-1": {"50%": 72, "90%": 185}, "percent_of_heat_by_frequency_cm-1": {"0 to 25": 2, "25 to 50": 27, "50 to 75": 23, "75 to 100": 19, "100 to 125": 8, "125 to 150": 4, "150 to 175": 5, "175 to 200": 3, "200 to 225": 2, "225 to 250": 2, "over 250": 5}, "percent_of_heat_by_branch": {"1": 27, "2": 29, "3": 22, "4": 2, "5": 3, "6": 2, "7 to 24": 14}, "modes_that_carry_the_most_heat": [{"branch": 3, "at": "q = (1/11, 0, 1/5)", "equivalent_wavevectors": 8, "frequency_cm-1": 65, "speed_km_per_s": 7.6, "lifetime_ps": 73, "percent_of_heat": 4.3}, {"branch": 3, "at": "q = (1/11, 0, 0)", "equivalent_wavevectors": 4, "frequency_cm-1": 40, "speed_km_per_s": 7.5, "lifetime_ps": 130, "percent_of_heat": 3.6}, {"branch": 2, "at": "q = (1/11, 0, 0)", "equivalent_wavevectors": 4, "frequency_cm-1": 26, "speed_km_per_s": 4.8, "lifetime_ps": 250, "percent_of_heat": 2.9}, {"branch": 2, "at": "q = (1/11, 0, 1/5)", "equivalent_wavevectors": 8, "frequency_cm-1": 40, "speed_km_per_s": 4.7, "lifetime_ps": 110, "percent_of_heat": 2.5}, {"branch": 1, "at": "q = (1/11, 0, 0)", "equivalent_wavevectors": 4, "frequency_cm-1": 21, "speed_km_per_s": 3.9, "lifetime_ps": 310, "percent_of_heat": 2.5}, {"branch": 2, "at": "q = (1/11, 1/11, 1/5)", "equivalent_wavevectors": 8, "frequency_cm-1": 42, "speed_km_per_s": 4.1, "lifetime_ps": 140, "percent_of_heat": 2.1}, {"branch": 3, "at": "q = (1/11, 1/11, 1/5)", "equivalent_wavevectors": 8, "frequency_cm-1": 80, "speed_km_per_s": 7.6, "lifetime_ps": 37, "percent_of_heat": 1.9}, {"branch": 1, "at": "q = (2/11, 1/11, 1/5)", "equivalent_wavevectors": 16, "frequency_cm-1": 47, "speed_km_per_s": 4.4, "lifetime_ps": 64, "percent_of_heat": 1.9}], "heat_capacity_weighted_anharmonic_linewidth_percent_of_frequency": 0.58, "cubic_forces_at_classical_thermal_displacements_percent_of_harmonic": 17, "four_phonon_percent_of_heat_carrying_phonons_scattering": 7, "tunnelling_percent_of_conductivity": 1}, "ground_state": {"method": "r²SCAN", "program": "dft", "energy_above_hull_meV_per_atom": 0, "magnetic_order": "none"}, "notes_on_the_results": {"notes": ["The conductivity would be 7% higher without four-phonon scattering, and 1% lower in the relaxation-time approximation.", "Our own correction for the longest sound waves, which phono3py's mesh samples poorly, gives 12% of the conductivity.", "A separate calculation of its harmonic spectrum, by frozen waves, found no imaginary mode at its own wavevectors."]}, "run_times": {"this_property": ["Drawing of randomly displaced supercells: 2 s on 4 vCPUs (AMD EPYC).", "r²SCAN single point, 60 runs: from 5 s (40 atoms, 9 k-points) to 16 s (40 atoms, 12 k-points) on 16 vCPUs, summing to 9.6 min.", "r²SCAN single point, 84 runs: from 7 s (24 atoms, 12 k-points) to 39 s (40 atoms, 2×2×2 k-mesh) on 4 vCPUs, summing to 22 min.", "r²SCAN DFPT permittivity and Born charges with their ground state (8 atoms, 5×5×5 k-mesh, 6×6×6 k-mesh for the field's response in a reduced basis): 29 s on 16 vCPUs (AMD EPYC).", "phono3py and FourPhonon, phonon Boltzmann transport with three-phonon scattering and randomly sampled four-phonon processes, after a fit of force constants to given forces (8 atoms, 1,210 three-phonon q-points): 2.7 min on 16 vCPUs (AMD EPYC).", "Together these used 4.9 vCPU-hours."]}}